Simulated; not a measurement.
{"formula": "Y5CTe5", "space_group": "C2/m", "property": "orbital make-up of the electronic states", "method": {"name": "r²SCAN+rVV10, with Löwdin's projections of the states", "program": "our DFT code", "known_error": "In our tests on 61 crystals, our DFT code and VASP agreed within 0.05 eV on a centre and 1 point on a share nine times in ten, but another choice of orbitals often changes a share by 10 to 60% of itself, and typically moves a centre by 0.1 eV, or by 0.3 for an early metal's d and 0.7 for a metal's p."}, "notes": ["Our DFT code projects the states on free atoms' orbitals, made orthogonal by Löwdin's method, and our own script averages over energy, so counts and shares are approximate.", "A shell's centre is the mean energy of the middle 80% of its filled states, over all its element's atoms, and its marks are the means around their 10% and 90% points. Its count includes its share of the bonds, so a formally empty shell has one too.", "Energies are from the Fermi level, and states are counted down to −17 eV. A shell may have gaps between its marks, so its centre is a mean and needn't be a level. Weight in a distant band can pull a mark far out, and the centre too.", "Densities of states are of both spins, and are converged to about 5%, except beside narrow peaks and in dips. Those at the Fermi level are averaged over about 0.1 eV, so beside a steep edge they take in its tail.", "The rest of the states lies in shells that aren't named, such as most elements' outer s, or in no orbital, as between the atoms. Most metals' empty p shells aren't projected on, so their neighbours' counts and shares take in part of that weight.", "The d shell of Y is wide enough to take in part of the neighbours' states, so its weight in the filled states and at the Fermi level can be too high.", "These states are calculated without spin–orbit coupling, which would split Te 5p."], "structure": {"cell": {"a": 13.335, "b": 5.993, "c": 8.364, "beta": 109.26}, "sites": [["Y", "2a", 0, 0, 0], ["Y", "4i", 0.3562, 0, 0.1405], ["Y", "4i", 0.3591, 0, 0.7135], ["C", "2b", 0, 0.5, 0], ["Te", "2d", 0, 0.5, 0.5], ["Te", "4i", 0.1597, 0, 0.8151], ["Te", "4i", 0.1792, 0, 0.3349]], "relaxed_in": "r²SCAN+rVV10", "starting_structure": "a calculated one from the Alexandria database"}, "values": {"filled_shells": {"Y 4d": {"electrons_per_atom": 2.0, "centre_eV": null, "lower_mark_eV": null, "upper_mark_eV": -1.1}, "C 2p": {"electrons_per_atom": 3.4, "centre_eV": -2.18, "lower_mark_eV": -3.0, "upper_mark_eV": -1.8}, "Te 5s": {"electrons_per_atom": 1.7, "centre_eV": -11.83, "lower_mark_eV": -12.3, "upper_mark_eV": -10.9}, "Te 5p": {"electrons_per_atom": 4.6, "centre_eV": -3.42, "lower_mark_eV": null, "upper_mark_eV": -1.9}}, "states_at_the_fermi_level_per_eV_per_atom": 0.26, "mean_states_per_eV_per_atom_in_ranges_from_the_fermi_level": {"−1.5 to 0 eV": 0.09, "−0.3 to 0 eV": 0.21, "0 to 0.3 eV": 0.37, "0 to 1.5 eV": 0.42}, "shares_at_the_fermi_level_percent": {"Y 4d": 87, "Te 5p": 7, "C 2p": 1, "the rest": 4}, "states_at_the_fermi_level_per_eV_per_atom_of_its_element": {"Y 4d": 0.5, "C 2p": 0.042, "Te 5s": 0.002, "Te 5p": 0.043}}, "ground_state": {"method": "r²SCAN+rVV10", "program": "our DFT code", "energy_above_hull_meV_per_atom": 79, "magnetic_order": "none"}, "notes_on_the_results": {"notes": ["Part of Y 4d lies far down, among the s bands, which pull its lower mark down to −9.4 eV, and can pull its centre too, which comes out at −3.46 eV, so neither is given as a value.", "Part of Te 5p lies far down, among the s bands, which pull its lower mark down to −4.8 eV, so that isn't given as a value.", "Within 1.5 eV of the Fermi level the density of states, per eV and atom and averaged over about 0.1 eV, is highest (0.75) at the upper end of that range. Unaveraged, it is under 0.002, as in a gap or a very light band, from about −1.14 to −0.69 eV.", "The remaining notes are on the crystal's structure and ground state.", "The ground state's Fermi level lies about 0.7 eV above a gap of about 0.4 eV, with 1 electron between them for every 11 atoms."]}, "run_times": {"this_property": ["Our DFT code, r²SCAN+rVV10 single point with density of states (11 atoms, 245 k-points, 1,296-point k-mesh for the density of states): 99 s on 16 vCPUs (Intel Xeon)."]}}